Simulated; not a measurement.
{"formula": "Ag6InGa8", "space_group": "R-3", "property": "optical response and colour of a metal", "method": {"name": "r²SCAN", "program": "dft", "known_error": "In our tests on 21 metals, its reflectance near 633 nm missed the measured one by 4 percentage points in the median, but by 19 to 28 in copper, TiN and AuAl₂, and in an earlier test by 38 in VN."}, "notes": ["The spectrum is that of independent particles, without local fields or spin–orbit coupling. The free electrons' damping isn't calculated, but taken as 0.1 eV. The transitions between bands are smeared by 0.1 eV, and their lifetimes, which would smooth peaks and dips, are left out.", "A reflectance is a flat surface's at normal incidence, and the colour is that of its mirror reflection in daylight. They and ε are means over polarisations. The film is free-standing and has that mean ε, and the sunlight is AM1.5G. The sphere is far smaller than the wavelength, and a value for a range is a mean over photon energy.", "r²SCAN puts the filled d bands of Ag too high, so any transitions from them begin too low, in a true metal by some tenths of an eV.", "The lowest plasmon is taken as the first energy at which ε₁ rises through zero with an ε₂ under 2, or under 5 if that zero is sharp. The strongest peak of energy loss can lie far higher. Over 8 eV ε₁ often grazes zero, so the plasmon can be many eV wide, and another zero could have counted. Its energy hasn't been tested against measurement."], "structure": {"cell": {"a": 7.687, "c": 16.113}, "sites": [["Ag", "18f", 0.0431, 0.2392, 0.6418], ["In", "3a", 0, 0, 0], ["Ga", "6c", 0, 0, 0.2243], ["Ga", "18f", 0.0032, 0.6632, 0.1918]], "relaxed_in": "r²SCAN", "starting_structure": "a calculated one from the Alexandria database"}, "values": {"unscreened_plasma_energy_of_free_electrons_eV": 5.48, "least_unscreened_plasma_energy_over_polarisations_eV": 4.04, "polarisation_of_plasmon_and_onset": "across c", "lowest_plasmon_eV": 11.47, "interband_onset_eV": null, "reflectance_percent": {"450 nm": 78, "550 nm": 78, "633 nm": 78, "650 nm": 78}, "permittivity_at_633_nm": {"ε1": -25, "ε2": 27}, "interband_ε2": {"0.5 eV": 149, "0.75 eV": 100, "1 eV": 71, "1.25 eV": 52, "1.5 eV": 42, "2 eV": 26, "3 eV": 9.3, "5 eV": 3.4}, "plasmonic_quality_−ε1/ε2_at_633_nm": 0.93, "colour_CIELAB": {"L*": 91, "a*": 0, "b*": 0, "C*": 0}, "sunlight_absorbed_by_an_opaque_piece_percent": 21, "daylight_through_a_10_nm_film_percent": 15, "width_of_hyperbolic_range_eV": 0.0, "absorption_of_a_small_sphere_in_water_um2_per_um3": {"400 to 700 nm": 8.0, "700 to 1350 nm": 2.0}, "mean_interband_ε2_from_800_to_2500_nm": 78}, "ground_state": {"method": "r²SCAN", "program": "dft", "energy_above_hull_meV_per_atom": 66, "magnetic_order": "none"}, "notes_on_the_results": {"notes": ["The free electrons' plasma energy is 5.48 eV (6.1 across c and 4.0 along c). The plasmon is given for light polarised across c, where the crystal conducts best. With the transitions between bands, the lowest plasmon lies at 11.47 eV, where that polarisation's ε₁ rises through zero and ε₂, with the free electrons' part, is 0.86.", "For light polarised across c, the ε₂ of the transitions between bands is already over 1 at 0.3 eV, the lowest energy that is looked at, so no onset is given. A clear window, in which it stays under 1 just above the plasmon, is looked for only where the plasmon lies under 5 eV.", "At 633 nm, by axis, ε is −32 + 23i across c and −11 + 35i along c. Depending on the polarisation, it reflects 83% across c and 68% along c, a contrast of 15 points.", "The absorption of a small sphere of it in water has no strong, clear peak between 0.5 and 5 eV, but rises to 157 μm² per μm³ by 5 eV. The sphere's plasmon needs ε₁ near −3.5 and a small ε₂.", "From 1.24 eV to 1.31 eV, ε₁ is negative for one polarisation and positive for another. But to count as hyperbolic it has to be larger in size than ε₂ in both, and no such range is 0.05 eV wide. Within that stretch it comes nearest at 1.28 eV, where ε is −55 + 53i across c and 0.42 + 50i along c."]}, "run_times": {"this_property": ["r²SCAN single point with independent-particle optics (15 atoms, 324 k-points, 198 bands, k·p interpolation between the k-points): 56 s on 16 vCPUs (AMD EPYC)."]}}